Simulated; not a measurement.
{"formula": "KNbO3", "space_group": "Pm-3m", "property": "the elastic constants, and the bulk, shear and Young's moduli, in a hybrid", "method": {"name": "small strains in a hybrid, starting from the crystal as relaxed in B3LYP", "program": "dft", "run_in": "B3LYP", "as_run": ["The DFT code strained the relaxed crystal in B3LYP. Its stresses are corrected for a coarse k-mesh by runs of r²SCAN."], "in_general": "The crystal is strained slightly along each independent direction, in the hybrid that relaxed it and its own magnetic order. Each cell's atoms are relaxed on a coarse k-mesh, and r²SCAN's change of stress on a fine one corrects for that, except in a magnetic or correlated insulator, or where a strain nearly closes r²SCAN's gap. The moduli are Hill's means at 0 K. The DFT code relaxes the crystal and each strained cell's atoms, and gives the stresses. Our own scripts combine them and fit the constants."}, "notes": ["The DFT code strained the relaxed crystal in B3LYP. Its stresses are corrected for a coarse k-mesh by runs of r²SCAN."], "structure": {"cell": {"a": 4.014}, "sites": [["K", "1a", 0, 0, 0], ["Nb", "1b", 0.5, 0.5, 0.5], ["O", "3c", 0, 0.5, 0.5]], "relaxed_in": "B3LYP", "starting_structure": "a calculated one from the Materials Project"}, "values": {"bulk_modulus_in_GPa": 190, "shear_modulus_in_GPa": 123, "Young's_modulus_in_GPa": 304}, "notes_on_the_results": {"notes": ["Elastic constants in GPa (atoms relaxed under strains of about 1%): C₁₁ = 405, C₁₂ = 82.4, C₄₄ = 103.", "A polycrystal, by Hill's mean: bulk modulus 190 GPa, shear modulus 123 GPa, Young's modulus 304 GPa, Poisson's ratio 0.23.", "Held at the hybrid's lattice and not its own, and with its atoms relaxed, r²SCAN gives a bulk modulus of 184 GPa and a shear modulus of 122 GPa."]}, "run_times": {"this_calculation": ["r²SCAN relaxation in a fixed cell for the elastic constants, 3 runs (5 atoms, 7×7×7 k-mesh, 1 step): 3 to 10 s each on 4 vCPUs (Intel Xeon), summing to 18 s.", "B3LYP relaxation in a fixed cell for the elastic constants, 2 runs (5 atoms, 5×5×5 k-mesh, 1 step): 7 to 8 s each on 16 vCPUs (AMD EPYC).", "r²SCAN single point for the elastic constants, 4 runs (5 atoms): from 1 s to 3 s (both of those: 5×5×5 k-mesh) on 4 vCPUs, summing to 8 s.", "Together these used 5.7 vCPU-minutes."]}}